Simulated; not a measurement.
{"formula": "Sr2YTaO6", "space_group": "P2_1/c", "property": "point defect", "of": {"defect": "N on O's site", "site": ["O", "4e", 0.3502, 0.226, 0.0447]}, "method": {"name": "HSE06 supercell at one k-point, with the atoms held where r²SCAN left them after a search in PBEsol, and corrected for its size", "program": "VASP 6.6.1, with our DFT code for the band gap and the permittivities, and pydefect 0.10.1 for the correction", "known_error": "Only two deep acceptors' levels were checked, which were 0.06 and 0.13 eV deeper than measured."}, "notes": ["In such a compound of Ta, HSE06's gap may be too wide as well as too narrow, and the levels' depths err with it.", "The remaining notes are on the crystal's structure and ground state.", "In a wide-gap oxide of Ti, V, Nb, Ta, Mo or W, the gap in r²SCAN is typically 0 to 15% below the measured edge of absorption, by our tests."], "caution": "Some of these results are doubtful; see the notes after them.", "structure": {"cell": {"a": 5.808, "b": 5.883, "c": 10.069, "beta": 125.03}, "sites": [["Sr", "4e", 0.258, 0.0362, 0.7497], ["Y", "2a", 0, 0, 0], ["Ta", "2d", 0.5, 0, 0.5], ["O", "4e", 0.1848, 0.0237, 0.2655], ["O", "4e", 0.2678, 0.6973, 0.041], ["O", "4e", 0.3502, 0.226, 0.0447]], "relaxed_in": "r²SCAN", "starting_structure": "a measured one from the Crystallography Open Database"}, "values": {"host_band_gap_eV": 5.47, "stable_charges": [3, 2, 0, -1], "further_charges_may_be_stable": true, "transition_levels": [{"charges": "+3/+2", "above_valence_band_eV": 1.27, "below_conduction_band_eV": 4.21}, {"charges": "+2/0", "above_valence_band_eV": 1.96, "below_conduction_band_eV": 3.51}, {"charges": "0/-1", "above_valence_band_eV": 2.19, "below_conduction_band_eV": 3.29}]}, "ground_state": {"method": "r²SCAN", "program": "our DFT code", "energy_above_hull_meV_per_atom": 0, "magnetic_order": "none"}, "notes_on_the_results": {"notes": ["Charges from +3 to −1 were calculated, in a supercell of 80 atoms whose images lie 11.6 Å apart. There, at one mean-value k-point, away from Γ, VASP relaxed 19 defect structures with PBEsol, and then, with r²SCAN, the best at each charge that the defect held. A relaxation stops, often at its first step in the second functional, once it is predicted to gain under 4 meV more in the first or 8 meV in the second, and that gain is counted. One that runs out of steps may have up to 50 meV left. The size correction (after Kumagai and Oba) uses a static permittivity of 24 to 29 by axis. Of three sites it is on the one that is lowest at a charge of −1, by 0.01 and 0.05 eV in PBEsol. Its other charges were started only there, and on another site its levels may differ.", "VASP then ran HSE06 on five of the defect's structures and on the perfect cell, with the atoms held. Those are the states that were stable in r²SCAN or might become so, and the hybrid hasn't tested any other charge. The valence-band top is the perfect cell's highest level, moved by r²SCAN's step from its k-point to the true top, and the gap of 5.5 eV is HSE06's by our DFT code. These values leave out spin–orbit coupling, which narrows the ground state's gap by 0.05 eV.", "As the Fermi level rises through the gap, the defect's charge goes from +3 to +2, then 0, then −1. (+3/+2) lies 1.27 eV above the valence-band top and 4.21 eV below the conduction-band bottom. (+2/0) lies 1.96 eV above the valence-band top and 3.51 eV below the conduction-band bottom. It takes more than one electron at once (negative U), and there the charge +1 lies 0.25 eV higher. (0/−1) lies 2.19 eV above the valence-band top and 3.29 eV below the conduction-band bottom.", "Counting from the valence-band top, the study from r²SCAN's energies, in the same gap, has (+3/+2) at 1.11 eV; (+2/0) at 1.84 eV; (0/−1) at 2.21 eV.", "At a charge of −1, it has 1 Ta at 1.90 Å, 1 Y at 2.24 Å and 1 Sr at 2.55 Å, where O had 1 Ta at 2.00 Å, 1 Y at 2.25 Å and 1 Sr at 2.54 Å. At a charge of 0, with one unpaired electron and 72% of the atoms' spin on one N, it has 1 Ta at 2.05 Å, 1 Y at 2.32 Å and 1 Sr at 2.60 Å, where O had 1 Ta at 2.00 Å, 1 Y at 2.25 Å and 1 Sr at 2.54 Å. At a charge of +2, with one unpaired electron and 64% of the atoms' spin on one N, it has 1 O at 1.39 Å and 1 Ta at 2.11 Å, where O had 1 Ta at 2.00 Å, 1 Y at 2.25 Å and 1 Sr at 2.54 Å (of which 1 Sr is now 3.49 Å away and 1 Y is now 2.50 Å away), and lies 0.9 Å off the site. At a charge of +3, it has 2 O at 1.47 to 1.51 Å and 1 Ta at 2.07 Å, where O had 1 Ta at 2.00 Å, 1 Y at 2.25 Å and 1 Sr at 2.54 Å (of which 1 Sr is now 3.94 Å away and 1 Y is now 2.70 Å away), and lies 1.3 Å off the site.", "No charge more positive than +3 was calculated, though it may reach one, so a level may be missing. Only the nearest neighbours are listed, so longer bonds may be left out."]}, "run_times": {"this_property": ["Our DFT code, r²SCAN single point (20 atoms, 36 k-points): 21 s on 4 vCPUs (Intel Xeon).", "Our DFT code, HSE06 single point with band energies (20 atoms, 24 k-points, bands at 4 k-points): 85 s on 16 vCPUs (AMD EPYC).", "Our DFT code, r²SCAN single point with band energies (20 atoms, 64 k-points, bands at 4 k-points): 37 s on 4 vCPUs (Intel Xeon).", "Our DFT code, r²SCAN DFPT Γ-point phonons, permittivity and Born charges with their ground state (20 atoms, 36 k-points, further k-points of its own for the field's response): 33 s on 16 vCPUs (AMD EPYC).", "pydefect, finite-size charge corrections, 25 runs: 1 to 3 s each on 4 vCPUs (AMD EPYC), summing to 50 s.", "Its runs, timed or not, include those on the perfect crystal, and the semilocal search for the defect's structures."]}}